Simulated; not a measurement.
{"film": "amorphous InGaZnO₄ of low density (5.24 g/cm³)", "defect": "an oxygen vacancy", "method": "Plane-wave PAW DFT in VASP 6.6.1, with the potentials In_d, Ga_d_GW, Zn, O and H, at 450 eV, in a periodic amorphous cell of about 72 metal atoms, made self-consistent at the one k-point (¼, ¼, ¼). Each run begins with a rough one in PBEsol, which in a charged cell gives a BRMIX warning, as it starts from neutral atoms. Every run is a single point at a structure that r²SCAN relaxed in our DFT code, in a cell that a learned potential had quenched. A defect's structure is a minimum from a search about one site. It needn't be the lowest there, nor its charge the stable one. The cell has one defect for about 100 O, and a uniform background cancels any charge. Its O are matched to the perfect film's by the least movement, which also names any vacant site, and a distance from the defect is from the nearest of that site and its H. The O K edge is the absorption of X-rays by one O's 1s electron, in the dipole approximation, as the mean of three polarisations. The cell is made self-consistent, without spin, with a whole 1s electron or half of one taken from that O and from the cell, in the meta-GGA r²SCAN or LAK. With that density held, the empty levels are found at four special k-points. A line's energy is its level, plus the cost in total energy of the whole hole in the same functional, plus one constant for each method, which puts crystalline ZnO's highest peak at 537.6 eV, the median of seven published spectra, which span 1.1 eV. Lines are Gaussians, 1 eV wide at half height, and there are no vibrations or excitations of a second electron. Everything is for 528 to 548 eV. The edge is where the cross-section first reaches 0.25 Mb, the mean energy is weighted by it, and a peak is a maximum that stands out by 3% of the highest. An initial-state shift is the depth of r²SCAN's 1s level with no hole, less the mean in the perfect cell. For that, the levels of the half of the atoms that lie furthest from the defect are aligned with the perfect cell's. The O is the hydroxyl's, or at a vacancy the one within 4 Å whose level the vacancy changes most, up or down. It's compared with the O at the same site of the perfect film. A film's spectrum would be the mean over all its O. In, Ga and Zn count as bonded to O within 2.65, 2.35 and 2.5 Å, and to H within 2.45, 2.2 and 2.25, and H to O within 1.3.", "film's_making": "The film is modelled by 8 cubic, periodic and stoichiometric cells of 168 atoms, with no surface and no hydrogen of their own. A learned potential cooled each from a melt, at 10 K/ps from 1,900 to 700 K, in a swollen box that it then released, which left it less dense, with wider voids. r²SCAN relaxed the cells to zero pressure, though a cube keeps a shear stress of about 1 GPa, and aged them: it put a vacancy (neutral, and +2) or a proton at each O, or a hydride beside each metal atom, relaxed, undid that and relaxed again, and kept any form that was over 0.04 eV lower with no O–O or metal–metal bond. A wider search can still find lower ones. A sputtered or ALD film isn't made so, and its structure may differ.", "known_errors": "At three sites in r²SCAN with a whole hole, a 3×3×3 mesh in place of the four k-points changed the cross-section by 1% on average, and moved the edge and peaks by at most 0.1 eV, though a faint peak can come or go. No larger cell was tried, and no second code has repeated a spectrum.", "lab_check": "Six measured peaks of crystalline β-Ga₂O₃, In₂O₃ and Mg(OH)₂ were compared with our nearest ones. On the scale that we had fixed beforehand, from the highest peaks of ZnO and MgO, r²SCAN's with a whole hole were 1.0 eV off on average, or 30% of the peaks' spacing, which misses our bar of 15%. That matched different peaks of MgO, so after seeing the spectra we set the scale here on ZnO alone. On it the miss is 0.5 eV (15%) with a whole hole in either functional, which is no fresh test. Half a hole does as well on the oxides, but gives no separate first peak in the hydroxide. The heights weren't checked, and we found no measured spectrum of a film like these or of a defect.", "series": "O K edges: oxygen vacancies in amorphous InGaZnO₄ of low density (5.24 g/cm³)", "cell": {"name": "cell 5, site 109", "atoms_with_no_defect": "In24 Ga24 Zn24 O96", "side_Å": 13.19, "film's_density_g/cm³": 5.24}, "charge": "0", "metals_about_the_vacant_site_in_the_perfect_film": "Ga2Zn", "atoms_within_4_Å_of_the_defect_or_described_below,_by_their_numbers_in_this_cell,_xyz_in_Å": "the vacant site: 0.00 0.00 0.00; Ga 27: 0.01 1.14 -0.91; Ga 33: 1.51 -0.57 -0.02; Zn 67: -1.20 -1.49 -0.27; O 93: -1.41 0.14 -1.61; O 87: 0.65 -2.20 0.55; O 132: -0.30 2.81 -0.03; O 140: 2.10 -0.92 -1.80; O 147: -2.36 1.33 1.43; Zn 62: -0.78 2.27 1.92; O 101: 2.82 -0.10 1.26; O 116: 0.74 1.81 -2.48; O 146: -0.93 -2.72 -1.77; O 113: -3.03 -1.51 0.25; O 80: 1.05 2.22 2.56; Ga 26: -3.60 0.17 0.77; Zn 52: 2.21 0.61 -2.92; Ga 43: 2.53 1.08 2.70; Zn 63: -3.17 0.86 -2.23", "about_this_form": ["The perfect film here is a lower form of the cell, to which the search for this defect led."], "O": "atom 132", "is": "the most changed O within 4 Å", "neighbours_(and_how_many_O_each_metal_has)": "Ga at 1.92 Å (3 O), Zn at 1.93 Å (3 O), Zn at 1.94 Å (4 O), Zn at 2.08 Å (4 O)", "from_the_defect_Å": 2.83, "in_the_perfect_film": "Zn at 1.85 Å (3 O), Ga at 1.88 Å (4 O), Zn at 2.00 Å (4 O), Zn at 2.09 Å (4 O)", "moved_from_there_Å": 0.31, "initial-state_shift_in_r²SCAN_eV": 0.96, "of_which_the_change_from_the_perfect_film_eV": 0.62, "absorption_in_the_perfect_film": {"cross-section_in_Mb_at_every_0.5_eV_from_528_eV": {"r²SCAN, whole hole": "0.00 0.00 0.00 0.00 0.00 0.00 0.01 0.03 0.09 0.19 0.31 0.53 0.80 0.91 0.96 1.09 1.19 1.17 1.00 0.92 0.89 0.81 0.70 0.57 0.48 0.48 0.48 0.45 0.42 0.39 0.37 0.37 0.38 0.38 0.41 0.42 0.41 0.42 0.47 0.47 0.42", "r²SCAN, half a hole": "0.00 0.00 0.00 0.00 0.00 0.00 0.02 0.06 0.11 0.18 0.30 0.50 0.68 0.72 0.77 0.90 1.11 1.25 1.22 1.18 1.22 1.16 0.94 0.72 0.67 0.69 0.65 0.58 0.52 0.47 0.46 0.46 0.46 0.49 0.50 0.48 0.48 0.54 0.56 0.51 0.46", "LAK, whole hole": "0.00 0.00 0.00 0.00 0.00 0.00 0.02 0.07 0.15 0.26 0.41 0.60 0.72 0.77 0.89 1.06 1.17 1.12 0.98 0.92 0.85 0.75 0.64 0.50 0.44 0.47 0.47 0.43 0.41 0.37 0.35 0.36 0.38 0.39 0.40 0.40 0.40 0.43 0.47 0.44 0.39"}, "peaks_in_eV_(and_Mb)": {"r²SCAN, whole hole": "536.2 (1.21), 547.2 (0.48)", "r²SCAN, half a hole": "536.6 (1.25), 546.9 (0.56)", "LAK, whole hole": "536.1 (1.17), 547.0 (0.47)"}, "edge_eV": {"r²SCAN, whole hole": 532.78, "r²SCAN, half a hole": 532.84, "LAK, whole hole": 532.45}, "mean_energy_eV": {"r²SCAN, whole hole": 539.02, "r²SCAN, half a hole": 539.42, "LAK, whole hole": 538.95}}, "absorption_with_the_defect": {"cross-section_in_Mb_at_every_0.5_eV_from_528_eV": {"r²SCAN, whole hole": "0.00 0.00 0.00 0.00 0.00 0.00 0.01 0.04 0.14 0.33 0.64 0.91 1.02 1.16 1.10 0.82 0.72 0.79 0.84 0.78 0.69 0.59 0.56 0.58 0.61 0.58 0.48 0.44 0.43 0.41 0.39 0.37 0.36 0.38 0.43 0.46 0.44 0.42 0.46 0.50 0.50", "r²SCAN, half a hole": "0.00 0.00 0.00 0.00 0.00 0.00 0.02 0.07 0.17 0.33 0.58 0.84 1.01 1.06 1.03 0.94 0.93 1.02 1.04 0.95 0.79 0.72 0.72 0.77 0.81 0.70 0.60 0.56 0.54 0.52 0.48 0.44 0.43 0.48 0.52 0.50 0.48 0.52 0.56 0.58 0.58", "LAK, whole hole": "0.00 0.00 0.00 0.00 0.00 0.00 0.02 0.08 0.23 0.50 0.77 0.81 0.87 1.05 0.97 0.75 0.74 0.81 0.82 0.77 0.67 0.56 0.52 0.54 0.56 0.53 0.46 0.44 0.42 0.40 0.38 0.36 0.35 0.38 0.43 0.45 0.41 0.42 0.48 0.50 0.48"}, "peaks_in_eV_(and_Mb)": {"r²SCAN, whole hole": "534.7 (1.18), 536.9 (0.84), 540.1 (0.62), 545.4 (0.47)", "r²SCAN, half a hole": "534.5 (1.06), 536.8 (1.04), 539.9 (0.81), 545.0 (0.52)", "LAK, whole hole": "534.6 (1.06), 536.8 (0.83), 540.0 (0.56), 545.3 (0.45)"}, "edge_eV": {"r²SCAN, whole hole": 532.34, "r²SCAN, half a hole": 532.29, "LAK, whole hole": 532.05}, "mean_energy_eV": {"r²SCAN, whole hole": 538.9, "r²SCAN, half a hole": 539.16, "LAK, whole hole": 538.84}}, "change_from_the_perfect_film_eV": {"edge": {"r²SCAN, whole hole": -0.44, "r²SCAN, half a hole": -0.56, "LAK, whole hole": -0.4}, "mean energy": {"r²SCAN, whole hole": -0.12, "r²SCAN, half a hole": -0.27, "LAK, whole hole": -0.11}}, "run_times": ["r²SCAN ground state, with core levels and field gradients, in VASP, 2 runs (167 to 168 atoms): 510 to 583 s each on 16 vCPUs (AMD EPYC, Intel Xeon).", "r²SCAN single point with a core hole, and its absorption at that density, in VASP, 2 runs (167 to 168 atoms): 2,384 to 3,420 s each on 16 vCPUs (AMD EPYC).", "r²SCAN single point with half a core hole, and its absorption at that density, in VASP, 2 runs (167 to 168 atoms): 2,311 to 2,674 s each on 16 vCPUs (Intel Xeon).", "LAK single point with a core hole, and its absorption at that density, in VASP, 2 runs (167 to 168 atoms): 2,138 to 2,250 s each on 16 vCPUs (AMD EPYC).", "LAK ground state, with core levels and field gradients, in VASP, 2 runs (167 to 168 atoms): 636 to 825 s each on 16 vCPUs (AMD EPYC)."]}